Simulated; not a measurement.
{"material": "amorphous Be₀.₇Zr₀.₃O₁.₃ on GaN", "family": "amorphous insulators on GaN and silicon carbide", "design": {"channel": "GaN", "host": "Be", "guest": "Zr", "share": 0.3, "nitrogen": 0}, "what": "one cell of amorphous Be₀.₇Zr₀.₃O₁.₃", "formula": "Be38Zr16O70", "method": "Quenched from the melt with the learned potential PET-MAD, which also gave the vibrations, and relaxed with its cell in r²SCAN (our DFT code). The gap with vibrations is from one snapshot, so its difference from the gap at rest is noisy. A gap is at Γ. It passes over one filled level for every 20 anions, and up to as many empty ones that are spread over fewer than ten atoms. The optical permittivity is from r²SCAN in VASP.", "check_against_measurements": {"summary": "Barriers for holes were compared with 18 photoemission values from three groups, mostly of simple oxides on GaN. A change of insulator within one group's values was 0.63 eV off, against 1.03 eV for predicting no change, but among the metal oxides alone it was hardly better than predicting no change. Barriers for electrons failed the same check (1.6 eV off, no better than no change), and oxynitrides, the interface's own dipole and the other properties are unchecked.", "properties": {"barrier for holes": {"bar": "missed, with an error in a change of 0.63 eV, where 0.5 was allowed and predicting no change gives 1.03", "least_change_taken_as_resolved": "0.65 eV"}}, "failed": {"barrier for electrons": "an error in a change of 1.63 eV, against a bar of 0.50 and 1.60 for predicting no change"}}, "known_limit": "Against 12 measured cases on GaN and SiC, ten of this method's conduction edges were within about 0.8 eV, as often high as low. MgO's was about 3 eV too low, and that of an oxide of Al and Ti 1.5 eV too high. So a change in the barrier for electrons between insulators was no better than predicting none.", "caveats": ["By our own rule, a cell is partly crystallised if its cations' strongest Bragg peak is over half a perfect crystal's. Glassy ones have 0.15 to 0.4 of it, and some lie between.", "The hybrid's gaps of these glasses can miss those of real films by about 2 eV either way. Silica's is 9.9 eV against a measured 8.9 (Afanas'ev and Stesmans, 2000), and MgO's barriers on GaN are 2.3 eV for holes and 0.1 for electrons, against a measured 1.2 and 2.8 (Supardan and colleagues, 2019)."], "quench_ps": 14.7, "partly_crystallised": false, "density_g_cm3": 3.827, "optical_permittivity_zz": 3.55, "gap_ev": {"r2scan": 4.615, "hse06": 5.731, "dielectric_dependent_pbe0": 6.81, "dielectric_dependent_pbe0_with_vibrations": 6.644}, "cations": {"Be": {"anions_around": 3.684, "median_bond_angstrom": 1.61}, "Zr": {"anions_around": 6.625, "median_bond_angstrom": 2.136}}, "largest_force_left_ev_angstrom": 0.027, "structure_from_learned_potential": {"lattice_angstrom": [[10.786, 0.0, 0.0], [0.0, 10.786, 0.0], [0.0, 0.0, 10.786]], "sites_fractional": [["O", 0.2881, 0.2241, 0.7619], ["Zr", 0.9775, 0.8757, 0.0373], ["O", 0.0634, 0.1894, 0.2214], ["Be", 0.805, 0.0211, 0.2243], ["Zr", 0.2514, 0.0394, 0.6719], ["Be", 0.3368, 0.6372, 0.193], ["Be", 0.0503, 0.8423, 0.4556], ["O", 0.881, 0.9079, 0.1985], ["O", 0.567, 0.8341, 0.2907], ["O", 0.8354, 0.5086, 0.8581], ["Be", 0.9305, 0.3763, 0.6017], ["Be", 0.5369, 0.8992, 0.6399], ["Zr", 0.4599, 0.3376, 0.845], ["Be", 0.949, 0.6418, 0.6122], ["O", 0.4984, 0.5827, 0.499], ["O", 0.506, 0.8158, 0.9621], ["Be", 0.2639, 0.9981, 0.0152], ["O", 0.314, 0.8997, 0.4964], ["Be", 0.7595, 0.4398, 0.7536], ["O", 0.1188, 0.8038, 0.9291], ["O", 0.0245, 0.6435, 0.7542], ["Be", 0.1735, 0.8273, 0.1869], ["Be", 0.3279, 0.2599, 0.4182], ["Zr", 0.0875, 0.1939, 0.4077], ["Be", 0.3848, 0.3922, 0.1268], ["Be", 0.2147, 0.8582, 0.8436], ["Be", 0.5797, 0.9723, 0.2895], ["Zr", 0.8917, 0.0759, 0.7971], ["O", 0.2795, 0.4943, 0.1738], ["O", 0.264, 0.1835, 0.529], ["O", 0.9454, 0.5165, 0.5371], ["O", 0.1015, 0.9958, 0.4964], ["Be", 0.7236, 0.4544, 0.9515], ["O", 0.67, 0.5106, 0.6634], ["O", 0.9124, 0.688, 0.2914], ["O", 0.2418, 0.0542, 0.2957], ["O", 0.2173, 0.5507, 0.5691], ["Be", 0.2164, 0.9489, 0.3996], ["O", 0.1337, 0.8222, 0.3326], ["O", 0.8756, 0.7142, 0.0262], ["O", 0.1387, 0.9527, 0.1123], ["O", 0.0711, 0.7117, 0.1383], ["Be", 0.6368, 0.3864, 0.156], ["Be", 0.3496, 0.2192, 0.0463], ["Be", 0.4905, 0.2199, 0.2751], ["Be", 0.8761, 0.8237, 0.3147], ["O", 0.4849, 0.0732, 0.2972], ["Zr", 0.6433, 0.6806, 0.6052], ["O", 0.2192, 0.3469, 0.3814], ["O", 0.0907, 0.0948, 0.7548], ["O", 0.4974, 0.0156, 0.709], ["O", 0.3833, 0.2571, 0.1813], ["O", 0.8818, 0.9129, 0.883], ["O", 0.4619, 0.2998, 0.4132], ["Zr", 0.5548, 0.6595, 0.3187], ["Be", 0.1697, 0.6981, 0.0195], ["O", 0.357, 0.672, 0.3414], ["Be", 0.9336, 0.6392, 0.1393], ["Be", 0.3714, 0.0359, 0.2269], ["Zr", 0.3309, 0.7128, 0.5214], ["O", 0.8267, 0.3225, 0.6911], ["O", 0.1119, 0.5638, 0.347], ["O", 0.9032, 0.8741, 0.4461], ["O", 0.7065, 0.3862, 0.4475], ["O", 0.6532, 0.369, 0.8513], ["O", 0.8909, 0.98, 0.6389], ["Be", 0.683, 0.9988, 0.4771], ["O", 0.8228, 0.1547, 0.1849], ["O", 0.9034, 0.3369, 0.3275], ["O", 0.6471, 0.5935, 0.9716], ["O", 0.2081, 0.8329, 0.7043], ["O", 0.6686, 0.8855, 0.5641], ["O", 0.2818, 0.7526, 0.1138], ["Be", 0.1576, 0.0918, 0.1728], ["O", 0.2945, 0.9724, 0.8704], ["O", 0.3899, 0.9664, 0.0952], ["O", 0.0882, 0.3684, 0.0364], ["Be", 0.5926, 0.7137, 0.9133], ["Be", 0.0661, 0.6865, 0.2875], ["O", 0.9131, 0.4999, 0.1656], ["O", 0.9135, 0.1264, 0.4388], ["Be", 0.42, 0.8062, 0.0812], ["O", 0.5602, 0.2593, 0.6852], ["O", 0.6667, 0.747, 0.7959], ["O", 0.6252, 0.2583, 0.2302], ["O", 0.6648, 0.1264, 0.5293], ["Zr", 0.1375, 0.2439, 0.8967], ["Be", 0.6983, 0.1901, 0.11], ["Be", 0.2041, 0.4655, 0.2998], ["O", 0.7501, 0.3454, 0.0613], ["Be", 0.2055, 0.459, 0.0337], ["Be", 0.1051, 0.7414, 0.6812], ["Be", 0.0917, 0.5715, 0.4896], ["Be", 0.1031, 0.5419, 0.8328], ["O", 0.4541, 0.1786, 0.9444], ["O", 0.7122, 0.0145, 0.3354], ["O", 0.8376, 0.7278, 0.6436], ["Zr", 0.547, 0.3977, 0.5496], ["Be", 0.8253, 0.8625, 0.5816], ["O", 0.0654, 0.7233, 0.5424], ["O", 0.178, 0.5738, 0.949], ["Be", 0.5614, 0.56, 0.0794], ["O", 0.476, 0.656, 0.1407], ["O", 0.7078, 0.1168, 0.7843], ["Zr", 0.2215, 0.3646, 0.6294], ["Zr", 0.5267, 0.0077, 0.9305], ["O", 0.6506, 0.0642, 0.0461], ["Be", 0.6009, 0.1183, 0.6642], ["Zr", 0.8383, 0.6904, 0.8462], ["O", 0.9619, 0.1809, 0.9463], ["O", 0.5157, 0.4241, 0.0727], ["Zr", 0.756, 0.2156, 0.3775], ["Be", 0.7003, 0.2613, 0.757], ["O", 0.3103, 0.3596, 0.9762], ["O", 0.4732, 0.7707, 0.6345], ["Be", 0.9493, 0.0073, 0.5093], ["Zr", 0.9358, 0.3117, 0.1288], ["Zr", 0.8293, 0.5158, 0.3438], ["O", 0.2264, 0.1399, 0.0378], ["O", 0.1191, 0.4058, 0.7817], ["O", 0.0485, 0.3039, 0.562], ["O", 0.6635, 0.5198, 0.2307], ["O", 0.3997, 0.4291, 0.6873], ["O", 0.7152, 0.6555, 0.4298]]}, "structure_after_r2scan": {"lattice_angstrom": [[11.082, -0.232, 0.093], [-0.232, 10.952, -0.019], [0.093, -0.019, 10.452]], "sites_fractional": [["O", 0.2772, 0.2269, 0.7607], ["Zr", 0.9793, 0.8588, 0.0441], ["O", 0.0588, 0.1808, 0.2253], ["Be", 0.8019, 0.002, 0.2294], ["Zr", 0.2281, 0.0647, 0.6701], ["Be", 0.3407, 0.638, 0.1957], ["Be", 0.039, 0.8198, 0.4543], ["O", 0.8703, 0.8871, 0.2053], ["O", 0.5212, 0.8469, 0.2276], ["O", 0.8241, 0.5104, 0.8676], ["Be", 0.9293, 0.3906, 0.5955], ["Be", 0.5807, 0.8796, 0.6825], ["Zr", 0.472, 0.3396, 0.8453], ["Be", 0.9491, 0.6407, 0.6292], ["O", 0.5394, 0.5703, 0.4693], ["O", 0.4847, 0.8307, 0.9688], ["Be", 0.2508, 0.0014, 0.0031], ["O", 0.2964, 0.9325, 0.5178], ["Be", 0.7524, 0.4528, 0.7479], ["O", 0.1239, 0.8005, 0.9281], ["O", 0.0272, 0.6189, 0.7563], ["Be", 0.1796, 0.8313, 0.1928], ["Be", 0.3208, 0.2693, 0.4088], ["Zr", 0.077, 0.2032, 0.4167], ["Be", 0.3916, 0.3959, 0.1168], ["Be", 0.2185, 0.8396, 0.8283], ["Be", 0.565, 0.9747, 0.2724], ["Zr", 0.8891, 0.066, 0.8135], ["O", 0.2862, 0.4948, 0.1744], ["O", 0.2541, 0.2006, 0.5262], ["O", 0.9373, 0.5224, 0.5278], ["O", 0.0971, 0.0227, 0.5022], ["Be", 0.7559, 0.4061, 0.9448], ["O", 0.6626, 0.5256, 0.6698], ["O", 0.9249, 0.6752, 0.3001], ["O", 0.2397, 0.0629, 0.2965], ["O", 0.2013, 0.5586, 0.5823], ["Be", 0.2034, 0.9676, 0.4078], ["O", 0.1404, 0.8278, 0.3445], ["O", 0.8841, 0.6957, 0.0291], ["O", 0.1349, 0.9509, 0.1147], ["O", 0.0779, 0.7108, 0.1418], ["Be", 0.6411, 0.3822, 0.1498], ["Be", 0.3439, 0.2228, 0.0419], ["Be", 0.4921, 0.2223, 0.2745], ["Be", 0.8484, 0.7938, 0.3322], ["O", 0.4805, 0.0775, 0.2937], ["Zr", 0.6502, 0.6843, 0.5812], ["O", 0.2186, 0.3579, 0.3837], ["O", 0.0749, 0.1061, 0.7638], ["O", 0.5359, 0.0028, 0.7349], ["O", 0.3874, 0.2615, 0.1786], ["O", 0.8688, 0.9024, 0.903], ["O", 0.4565, 0.2993, 0.4106], ["Zr", 0.5534, 0.6741, 0.2991], ["Be", 0.1758, 0.7002, 0.0209], ["O", 0.3676, 0.6781, 0.3515], ["Be", 0.9459, 0.6272, 0.1397], ["Be", 0.3642, 0.0533, 0.2248], ["Zr", 0.3259, 0.7548, 0.5274], ["O", 0.8205, 0.347, 0.6782], ["O", 0.1217, 0.5667, 0.3454], ["O", 0.9089, 0.8673, 0.4533], ["O", 0.7082, 0.3794, 0.4423], ["O", 0.6615, 0.3619, 0.8492], ["O", 0.9042, 0.9714, 0.6533], ["Be", 0.6824, 0.9872, 0.4784], ["O", 0.819, 0.1399, 0.1933], ["O", 0.9039, 0.3316, 0.3325], ["O", 0.6384, 0.6394, 0.9637], ["O", 0.2409, 0.763, 0.708], ["O", 0.6934, 0.8836, 0.5744], ["O", 0.2897, 0.7591, 0.1274], ["Be", 0.1542, 0.0896, 0.1752], ["O", 0.2721, 0.9732, 0.8467], ["O", 0.3729, 0.9858, 0.0878], ["O", 0.0969, 0.3663, 0.0492], ["Be", 0.5654, 0.7418, 0.9059], ["Be", 0.0714, 0.6822, 0.29], ["O", 0.9187, 0.4897, 0.1635], ["O", 0.9054, 0.1217, 0.4479], ["Be", 0.419, 0.8413, 0.1068], ["O", 0.5652, 0.2553, 0.6819], ["O", 0.6334, 0.7753, 0.7789], ["O", 0.6273, 0.2574, 0.2302], ["O", 0.6609, 0.1151, 0.5261], ["Zr", 0.1336, 0.2484, 0.8994], ["Be", 0.7027, 0.1837, 0.1147], ["Be", 0.21, 0.4718, 0.3006], ["O", 0.7612, 0.3275, 0.0636], ["Be", 0.2127, 0.4606, 0.0391], ["Be", 0.137, 0.67, 0.672], ["Be", 0.0839, 0.5729, 0.4881], ["Be", 0.0979, 0.5361, 0.845], ["O", 0.4456, 0.1826, 0.9366], ["O", 0.6957, 0.9933, 0.3306], ["O", 0.8342, 0.7195, 0.6591], ["Zr", 0.5492, 0.3969, 0.5412], ["Be", 0.8363, 0.8573, 0.5953], ["O", 0.0603, 0.7157, 0.5466], ["O", 0.1801, 0.5733, 0.9575], ["Be", 0.5746, 0.5572, 0.0699], ["O", 0.4742, 0.625, 0.1396], ["O", 0.7322, 0.1325, 0.7711], ["Zr", 0.2229, 0.3765, 0.6284], ["Zr", 0.516, 0.015, 0.9341], ["O", 0.6468, 0.0705, 0.0409], ["Be", 0.6133, 0.1147, 0.6702], ["Zr", 0.7956, 0.6888, 0.865], ["O", 0.9579, 0.1876, 0.9576], ["O", 0.53, 0.4187, 0.0509], ["Zr", 0.7556, 0.2057, 0.3808], ["Be", 0.712, 0.2684, 0.7423], ["O", 0.3167, 0.3637, 0.9767], ["O", 0.4898, 0.7811, 0.5926], ["Be", 0.9508, 0.0045, 0.5143], ["Zr", 0.9436, 0.2986, 0.1327], ["Zr", 0.8293, 0.5062, 0.3348], ["O", 0.2206, 0.142, 0.0344], ["O", 0.1244, 0.4048, 0.7904], ["O", 0.0453, 0.319, 0.5662], ["O", 0.669, 0.52, 0.2163], ["O", 0.4048, 0.4247, 0.6804], ["O", 0.7222, 0.7096, 0.3905]]}, "run_times": ["r²SCAN and HSE06 on the channel's crystal in our DFT code (4 atoms): 11 s on 16 vCPUs (Intel Xeon).", "melt, quench and vibrations of the glass with PET-MAD, 6 runs (124 atoms): 2,640 to 2,899 s each on 4 vCPUs (AMD EPYC).", "r²SCAN relaxation of the glass in our DFT code, 6 runs (124 atoms): 126 to 358 s each on 16 vCPUs (AMD EPYC, Intel Xeon).", "levels of the glass in our DFT code, once with HSE06 and twice with dielectric-dependent PBE0, 6 runs (124 atoms): 159 to 272 s each on 16 vCPUs (AMD EPYC, Intel Xeon).", "melt and quench of the insulator on the channel with PET-MAD, 10 runs (308 atoms): 1,597 to 2,443 s each on 16 vCPUs (AMD EPYC).", "r²SCAN relaxation of the stack in our DFT code, 10 runs (398 atoms): 273 to 1,484 s each on 16 vCPUs (AMD EPYC, Intel Xeon)."]}